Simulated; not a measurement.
{"title": "Infrared bands before and after a step. Dissociative adsorption, on bare GaAs(110): HfCl₄ dissociates at its bond to Cl", "sort": "dissociative adsorption", "process": "Steps of this sort occur in chemical vapour and atomic layer deposition. These molecules and this surface are one of many combinations that were calculated for comparison, and need not be a working process.", "equation": "HfCl₄ → HfCl₃* + Cl*", "notation": "A star marks what is bound to the surface.", "surface": "bare GaAs(110)", "molecules": ["HfCl₄, hafnium tetrachloride"], "series": [{"series": "on several surfaces: HfCl₄ dissociates at its bond to Cl", "what_changes": "the surface", "here": "bare GaAs(110)"}, {"series": "on bare GaAs(110): MCl₄ dissociates at its bond to Cl", "what_changes": "the central atom M", "here": "Hf"}, {"series": "on bare GaAs(110): HfL₄ dissociates at its bond to L", "what_changes": "the ligand L", "here": "Cl"}], "method": {"structures": "The slab was cut from the bulk crystal, with 5 atomic layers and a bare, relaxed back. The lowest 2 are held. The cell has r²SCAN+rVV10's own lattice constants. A learned potential (or in a few steps a rule) proposed the step's product, and r²SCAN+rVV10 in our DFT code relaxed it and the surface before the step. Lower forms may exist. The periodic cell is 11.98 by 11.30 Å at 90°, with about 10 Å of vacuum along z. For this record each method relaxed all but the 24 held atoms again, in that same cell, by our quasi-Newton optimiser on VASP's forces, to 0.015 eV/Å unless a doubt says otherwise.", "dft": "Plane-wave PAW DFT in VASP 6.6.1, with a cutoff of 520 eV, a 2×2 mesh of k-points shifted from Γ by 0.5 and 0.5 of a step, Gaussian smearing of 0.01 eV, a dipole correction, and no spin unless a note says so. The slab's As has no semicore shells, but for some or all of the atoms that move. A value is r²SCAN+rVV10's unless it names another method.", "vibrations": "Each method's force constants are from central differences of its forces, at ±0.03 Å, or ±0.015 Å for an H on C, N, O, F or another H. Only the atoms whose positions are listed move: the added and the reacting groups, some other groups whose bond to H the step stretches, shortens or turns, and some of the atoms that hold them. The others are held in place, and atoms that a translation of the slab relates share their constants.", "bands": "A band gathers nearby modes with one assignment, and gives their summed intensity and their mean wavenumber, weighted by the intensities of r²SCAN+rVV10's modes. Another method's modes, and those with every moving H replaced by D, are matched by overlap, and left out where that is poor. Modes under 300 cm⁻¹ aren't given, nor the slab's own, nor most that are dark because like groups move out of phase. A band's coupling is the kinetic energy that the held neighbours would have as free masses, as a share of its own. It's stated from 4%, where the band is less sure, and the band is left out from 8%, or from 30% for a ligand's own motion. Some that are given still lie among the slab's own phonons, and would mix with them.", "assignments": "Our code makes the assignments, by each bond's share of the potential energy and the bends' kinetic energies. Shares are rough for bends, and for bonds in a ring or a bridge, so a name with a share under half is unsure too. “On” lists a group's bonded neighbours, and a dash says nothing of a bond's order. A force constant is the Cartesian one between the bond's two atoms, along the bond, and not a valence one.", "intensities": "An intensity is the usual double-harmonic one, per mole of cells, for only the named directions of the field. The normal one is from the slope of the whole cell's dipole, so it includes the slab's screening, and is that for a field in the vacuum. That slope is found from the forces in fields of ±0.1 V/Å. The in-plane one sums both directions, from PBEsol's Born charges by perturbation theory, with no dipole correction. These are rough on so few k-points, and what their sum misses zero by is taken off the slab's own heavy atoms. "}, "known_errors": ["Against 31 measured bands of groups on semiconductors, r²SCAN+rVV10's wavenumbers (with anharmonicity for stretches of H, and otherwise harmonic) are a median 0.6% off, or 12 cm⁻¹, with 12 too high. 30 are within 6%, and the worst is 7% off. Of 23 differences of 20 cm⁻¹ or more between like bands, 23 have the right sign, and their median error is 30%. That passed our marks, which were a median of 2.5%, nine in ten within 6%, four signs in five, and differences to 50%.", "Intensities weren't checked on surfaces. In 21 measured bands of 8 small gases, r²SCAN+rVV10's are a median 18% off, and lie between 0.7 and 1.6 times the measured ones, which are themselves unsure by 10 to 20%.", "On 10 structures, letting one more shell of atoms move moved the bands above 1200 cm⁻¹ by a median of under 0.1% (at most 0.9%), and moved or split the lower ones by a median 0.7% (at most 7.4%). The former's intensities of over 10 km/mol changed by a median of under 1% (at most 87%).", "On 10 structures, a cutoff of 800 eV with finer grids (or on a metal a finer k-mesh and semicore shells) moved the bands above 1200 cm⁻¹ by a median 0.4% (at most 0.9%), and moved or split the lower ones by a median 0.2% (at most 2.1%). The former's intensities of over 10 km/mol changed by a median 3% (at most 25%).", "Wavenumbers are unscaled, and are for this one structure at rest, with its periodic images moving in phase. Overtones, Fermi resonances, line widths, temperature, other conformers and sites, and coupling to groups that are held are all left out."], "after_the_step": {"moving_atoms": "GaHfAsCl₄", "modes_given": "4 of 21", "bands": [{"assignment": "Hf–Cl stretch of Cl on Hf", "at": "Cl64", "modes": 1, "harmonic_per_cm": {"r²SCAN+rVV10": 409, "rev-vdW-DF2": 397, "PBEsol": 404}, "normal_intensity_km_per_mol": {"r²SCAN+rVV10": 29, "rev-vdW-DF2": 24, "PBEsol": 26}, "in_plane_intensity_km_per_mol": {"PBEsol": 34}, "bond_Å": {"r²SCAN+rVV10": 2.284, "rev-vdW-DF2": 2.295, "PBEsol": 2.281}, "force_constant_eV_per_Å2": 17.6}, {"assignment": "Hf–Cl stretch of Cl on Hf", "at": "Cl62 Cl65", "modes": 2, "harmonic_per_cm": {"r²SCAN+rVV10": 365, "rev-vdW-DF2": 355, "PBEsol": 360}, "range_per_cm": [361, 369], "normal_intensity_km_per_mol": {"r²SCAN+rVV10": 0.5, "rev-vdW-DF2": 0.4, "PBEsol": 0.4}, "in_plane_intensity_km_per_mol": {"PBEsol": 230}, "bond_Å": {"r²SCAN+rVV10": 2.325, "rev-vdW-DF2": 2.332, "PBEsol": 2.319}, "force_constant_eV_per_Å2": 14.0}, {"assignment": "Ga–Cl stretch of Cl on Ga", "at": "Cl63", "modes": 1, "harmonic_per_cm": {"r²SCAN+rVV10": 364, "rev-vdW-DF2": 341, "PBEsol": 354}, "normal_intensity_km_per_mol": {"r²SCAN+rVV10": 4.7, "rev-vdW-DF2": 4.4, "PBEsol": 4.3}, "in_plane_intensity_km_per_mol": {"PBEsol": 76}, "bond_Å": {"r²SCAN+rVV10": 2.194, "rev-vdW-DF2": 2.217, "PBEsol": 2.194}, "force_constant_eV_per_Å2": 10.2}], "agreement": "rev-vdW-DF2's wavenumbers lie a mean 4.0% below r²SCAN+rVV10's, and it agrees on the order of 2 of 2 pairs of bands 20 to 200 cm⁻¹ apart. PBEsol's wavenumbers lie a mean 1.8% below r²SCAN+rVV10's, and it agrees on the order of 2 of 2 pairs of bands 20 to 200 cm⁻¹ apart.", "positions_Å": "Ga50 4.19 5.67 12.95; As60 2.02 7.03 12.92; Hf61 1.89 8.54 15.02; Cl62 3.81 9.84 15.03; Cl63 3.94 4.50 14.79; Cl64 1.76 7.16 16.84; Cl65 0.03 9.93 14.94"}, "notes": ["No bands were calculated before the step, where the reacting site has only bare atoms."], "run_times": ["r²SCAN+rVV10 relaxation in VASP, after a rough warm-up in PBEsol (65 atoms): 1,957 s on 32 vCPUs (AMD EPYC).", "r²SCAN+rVV10 force constants and dipole derivatives by finite differences in VASP, after a rough warm-up in PBEsol, 2 runs (65 atoms): 5,402 to 7,231 s each on 32 vCPUs (AMD EPYC).", "r²SCAN+rVV10 forces in two fields along the normal in VASP, after a rough warm-up in PBEsol (65 atoms): 1,210 s on 32 vCPUs (AMD EPYC).", "rev-vdW-DF2 relaxation in VASP, after a rough warm-up in PBEsol (65 atoms): 2,214 s on 16 vCPUs (Intel Xeon).", "rev-vdW-DF2 force constants and dipole derivatives by finite differences in VASP, after a rough warm-up in PBEsol (65 atoms): 17,778 s on 16 vCPUs (AMD EPYC).", "rev-vdW-DF2 forces in two fields along the normal in VASP, after a rough warm-up in PBEsol (65 atoms): 1,655 s on 16 vCPUs (AMD EPYC).", "PBEsol relaxation in VASP, after a rough warm-up in PBEsol (65 atoms): 1,141 s on 16 vCPUs (AMD EPYC).", "PBEsol force constants and dipole derivatives by finite differences in VASP, after a rough warm-up in PBEsol (65 atoms): 11,642 s on 16 vCPUs (Intel Xeon).", "PBEsol Born charges by perturbation theory in VASP, after a rough warm-up in PBEsol (65 atoms): 26,327 s on 16 vCPUs (AMD EPYC).", "PBEsol forces in two fields along the normal in VASP, after a rough warm-up in PBEsol (65 atoms): 1,071 s on 16 vCPUs (AMD EPYC)."]}